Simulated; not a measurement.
{"formula": "ZrSnF6", "space_group": "P2/c", "property": "point defect", "of": {"defect": "interstitial Sn"}, "method": {"name": "HSE06 supercell at one k-point, with the atoms held where r²SCAN+rVV10 left them after a search in PBEsol, and corrected for its size", "program": "VASP 6.6.1, with our DFT code for the band gap and the permittivities, and pydefect 0.10.1 for the correction"}, "notes": ["Charges from +4 to −2 were calculated, in a supercell of 96 atoms whose images lie 10.3 Å apart. There, at one mean-value k-point, away from Γ, VASP relaxed 26 defect structures with PBEsol, and then, with r²SCAN+rVV10, the best at each charge that the defect held. A relaxation stops, often at its first step in the second functional, once it is predicted to gain under 4 meV more in the first or 8 meV in the second, and that gain is counted. One that runs out of steps may have up to 50 meV left. The size correction (after Kumagai and Oba) uses a static permittivity of 10 to 26 by axis.", "Only its likeliest places were calculated, so a lower one may have been missed. Only the nearest neighbours are listed, so longer bonds may be left out.", "The remaining notes are on the crystal's structure and ground state.", "The gap of a halide in r²SCAN+rVV10 is typically 25 to 35% too narrow, by our tests."], "caution": "Some of these results are doubtful; see the notes after them.", "structure": {"cell": {"a": 6.614, "b": 5.128, "c": 7.319, "beta": 120.01}, "sites": [["Zr", "2e", 0, 0.02, 0.25], ["Sn", "2f", 0.5, 0.5294, 0.25], ["F", "4g", 0.1074, 0.1955, 0.0262], ["F", "4g", 0.2351, 0.3075, 0.4157], ["F", "4g", 0.3083, 0.1689, 0.8099]], "relaxed_in": "r²SCAN+rVV10", "starting_structure": "a measured one from the Crystallography Open Database"}, "values": {"host_band_gap_eV": 5.03, "stable_charges": [4, 2, 0, -2], "further_charges_may_be_stable": true, "transition_levels": [{"charges": "+4/+2", "above_valence_band_eV": 1.28, "below_conduction_band_eV": 3.75}, {"charges": "+2/0", "above_valence_band_eV": 3.0, "below_conduction_band_eV": 2.03}, {"charges": "0/-2", "above_valence_band_eV": 4.0, "below_conduction_band_eV": 1.03}]}, "ground_state": {"method": "r²SCAN+rVV10", "program": "our DFT code", "energy_above_hull_meV_per_atom": 0, "magnetic_order": "none"}, "notes_on_the_results": {"notes": ["VASP then ran HSE06 on seven of the defect's structures and on the perfect cell, with the atoms held. Those are the states that were stable in r²SCAN or might become so, and the hybrid hasn't tested any other charge. The valence-band top is the perfect cell's highest level, moved by r²SCAN's step from its k-point to the true top, and the gap of 5.0 eV is HSE06's by our DFT code. These values leave out spin–orbit coupling, which narrows the ground state's gap by 0.04 eV.", "As the Fermi level rises through the gap, the defect's charge goes from +4 to +2, then 0, then −2. (+4/+2) lies 1.28 eV above the valence-band top and 3.75 eV below the conduction-band bottom. It takes more than one electron at once (negative U), and there the charge +3 lies 0.30 eV higher. (+2/0) lies 3.00 eV above the valence-band top and 2.03 eV below the conduction-band bottom. It takes more than one electron at once, but there the charge +1 lies 0.09 eV higher, so near that a negative U isn't shown. (0/−2) lies 4.00 eV above the valence-band top and 1.03 eV below the conduction-band bottom. It takes more than one electron at once, but there the charge −1 lies 0.01 eV higher, so near that a negative U isn't shown.", "Counting from the valence-band top, the study from r²SCAN+rVV10's energies, in the same gap, has (+4/+2) at 1.28 eV; (+2/0) at 2.94 eV; (0/−1) at 3.90 eV; (−1/−2) at 3.98 eV.", "At a charge of +2, it has 6 F at 2.17 to 2.58 Å, and one Sn atom has moved 1.1 Å away from it. At a charge of 0, it has 6 F at 2.35 to 2.79 Å, and one Sn atom has moved 1.4 Å away from it. At a charge of +4, it has 7 F at 2.03 to 2.34 Å, and one Sn atom has moved 0.8 Å away from it. At a charge of −2, it has 8 F at 2.37 to 2.75 Å, and one Sn atom has moved 1.4 Å away from it.", "At a charge of +4 and −2 at least one starting structure didn't settle, or rearranged the whole cell, and is left out.", "In the study in r²SCAN, the last hole at a charge of +4 is bound hardly more deeply, if at all, than one that traps itself in the perfect crystal, which gains 1.16 eV with its self-interaction avoided. So it may belong or pass to the host, and that charge may not be stable. In the study in r²SCAN, the last electron at a charge of −2 is bound hardly more deeply, if at all, than one that traps itself in the perfect crystal, which gains 1.06 eV with its self-interaction avoided. So it may belong or pass to the host, and that charge may not be stable. HSE06 often makes so wide a gap too narrow, by a few tenths of an eV or, in the widest, by over 2 eV, so levels may lie further from one edge or both than is given, and one just inside the true gap may be missed.", "The remaining notes are on the crystal's structure and ground state.", "Only estimates put some other structures of this formula higher, so one may still be lower. They rest partly on a stored DFT result in our DFT code's r²SCAN, shifted by a fit to the scale of our DFT code's r²SCAN+rVV10, and partly on a structure that a learned potential relaxed, and DFT didn't."], "on_the_method": {"known_error": "This sort of defect wasn't checked systematically, but donors' levels deeper than 0.1 eV were 0.3 eV from measured ones on average, and anion vacancies' 0.5 eV."}}, "run_times": {"this_property": ["Our DFT code, r²SCAN single point (16 atoms, 48 k-points): 8 s on 4 vCPUs (AMD EPYC).", "Our DFT code, r²SCAN single point (16 atoms, 180 k-points): 6 s on 16 vCPUs (AMD EPYC).", "Our DFT code, r²SCAN single point with band energies (16 atoms, 48 k-points, bands at 103 k-points): 12 s on 16 vCPUs (Intel Xeon).", "Our DFT code, r²SCAN single point with band energies, 2 runs (16 atoms, 48 k-points): 11 s (bands at 18 k-points) and 12 s (bands at 33 k-points) on 4 vCPUs (AMD EPYC).", "Our DFT code, HSE06 single point with band energies (16 atoms, 30 k-points, bands at 2 k-points): 53 s on 16 vCPUs (AMD EPYC).", "Our DFT code, r²SCAN single point with band energies (16 atoms, 96 k-points, bands at 4 k-points): 9 s on 4 vCPUs (AMD EPYC).", "Our DFT code, r²SCAN DFPT Γ-point phonons, permittivity and Born charges with their ground state (16 atoms, 48 k-points, further k-points of its own for the field's response): 30 s on 16 vCPUs (AMD EPYC).", "pydefect, finite-size charge corrections, 36 runs: 2 s each on 4 vCPUs, summing to 72 s.", "Its runs, timed or not, include those on the perfect crystal, and the semilocal search for the defect's structures."]}}